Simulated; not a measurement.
{"series": "Al(CH3CH(CH2)CH3)Br2* → Al(CH3CH(CH2)CH3)Br* + Br* (CH3CH(CH2)CH3 is isobutyl, C4H9), on the clean faces of conductors", "what_changes": "the face", "about": "These values are gathered from the members' own records, and the series may have further members that aren't given here. A pair of members is compared in the methods that have both. The methods disagree on it if two put it in opposite orders, each by more than any stated margin, and it's otherwise too close to tell if one is within that margin. Signs are counted likewise. A percentage is null where the mean size is within the margin. Agreement between methods doesn't show that they're right.", "quantities": [{"quantity": "the reaction's energy, in eV", "methods_and_checks": ["Plane-wave PAW DFT. rev-vdW-DF2 made the structures and vibrations, from starts that learned potentials proposed, and r²SCAN+rVV10, optB88-vdW and RPBE are single points on those structures. optB88-vdW is close kin to rev-vdW-DF2, so their agreement shows little, and RPBE has no dispersion, so it binds large fragments too weakly. A star marks what is adsorbed. Each fragment is alone in its cell on a clean face, where a film that grows is crowded and rough. Energies are electronic, with no zero-point energy unless they say so. Against 9 binding energies of H, O and small molecules on Ru, Rh and Ir, derived from measurements, the mean absolute error was 0.33 eV (29% of the mean size) in rev-vdW-DF2, 0.49 (43%) in r²SCAN+rVV10, 0.33 (29%) in optB88-vdW and 0.29 (25%) in RPBE. In rev-vdW-DF2, all of them were too strong. RPBE's error is mostly that of NH₃ and two alkanes, which it binds too weakly or not at all. In rev-vdW-DF2, 7 differences between them of over 0.2 eV (0.61 on average) were 25% off, and 100% had the right sign. So rev-vdW-DF2 missed our pass mark (0.2 eV and 25%, with differences under 50% off and 85% right in sign). Trends between faces are barely tested. No measured case had a halogen, a precursor or a large ligand, or was on Mo or a compound. In all 26 whole reactions that were checked against tabulated enthalpies (of metal halides, carbonyls and RuO₄), all four methods put the way from the gaseous precursor to the film too far uphill, by a mean 1.6 to 1.9 eV a molecule (47% to 57% of the mean size). Their spread doesn't show this error, and how it's shared among the steps is unknown."], "members": [{"member": "Al₃Sc(111)", "rev-vdW-DF2": -0.17, "r²SCAN+rVV10": -0.23, "optB88-vdW": -0.14, "RPBE": -0.22}, {"member": "Al₃Ta(110)", "rev-vdW-DF2": 0.36, "r²SCAN+rVV10": 0.41, "optB88-vdW": 0.39, "RPBE": 0.16}, {"member": "Al₃Ti(110)", "rev-vdW-DF2": 0.12, "r²SCAN+rVV10": 0.12, "optB88-vdW": 0.14, "RPBE": -0.05}, {"member": "D0₂₃-ZrAl₃(110)", "rev-vdW-DF2": -0.1, "r²SCAN+rVV10": -0.1, "optB88-vdW": -0.07, "RPBE": -0.25}, {"member": "γ-TiAl(110)", "rev-vdW-DF2": 0.11, "r²SCAN+rVV10": 0.14, "optB88-vdW": 0.13, "RPBE": 0.01}], "agreement": {"margin": 0.05, "all methods but RPBE": {"on_each_member's_sign": {"agree": 5, "disagree": 0}, "on_each_pair's_order": {"agree": 9, "disagree": 0, "too_close_to_tell": 1}}, "all methods": {"on_each_member's_sign": {"agree": 3, "disagree": 0, "too_close_to_tell": 2}, "on_each_pair's_order": {"agree": 8, "disagree": 0, "too_close_to_tell": 2}}, "r²SCAN+rVV10 against rev-vdW-DF2": {"on_each_member's_sign": {"agree": 5, "disagree": 0}, "on_each_pair's_order": {"agree": 9, "disagree": 0, "too_close_to_tell": 1}, "mean_difference": 0.004, "mean_absolute_difference_as_percent_of_the_mean_size": 16.3, "mean_absolute_difference_in_changes_between_members_as_percent_of_their_mean_size": 19.5}, "optB88-vdW against rev-vdW-DF2": {"on_each_member's_sign": {"agree": 5, "disagree": 0}, "on_each_pair's_order": {"agree": 9, "disagree": 0, "too_close_to_tell": 1}, "mean_difference": 0.026, "mean_absolute_difference_as_percent_of_the_mean_size": 15.1, "mean_absolute_difference_in_changes_between_members_as_percent_of_their_mean_size": 2.3}, "RPBE against rev-vdW-DF2": {"on_each_member's_sign": {"agree": 3, "disagree": 0, "too_close_to_tell": 2}, "on_each_pair's_order": {"agree": 8, "disagree": 0, "too_close_to_tell": 2}, "mean_difference": -0.134, "mean_absolute_difference_as_percent_of_the_mean_size": 77.9, "mean_absolute_difference_in_changes_between_members_as_percent_of_their_mean_size": 28.9}}}, {"quantity": "the barrier, as the rise from the reactants to the highest of them, the top and the products, in eV", "methods_and_checks": ["Plane-wave PAW DFT. rev-vdW-DF2 made the structures and vibrations, from starts that learned potentials proposed, and r²SCAN+rVV10, optB88-vdW and RPBE are single points on those structures. optB88-vdW is close kin to rev-vdW-DF2, so their agreement shows little, and RPBE has no dispersion, so it binds large fragments too weakly. A star marks what is adsorbed. Each fragment is alone in its cell on a clean face, where a film that grows is crowded and rough. Energies are electronic, with no zero-point energy unless they say so. Against 15 barriers of small molecules on Ru, Rh, Ir and NiAl, derived from measurements (three are those of functionals that match molecular beams, one of them RPBE), the mean absolute error was 0.41 eV (46% of the mean size) in rev-vdW-DF2, 0.50 (55%) in r²SCAN+rVV10, 0.35 (39%) in optB88-vdW and 0.16 (18%) in RPBE. On average rev-vdW-DF2 put the 7 from the gas 0.56 eV (77%) too low, the 5 splittings on the surface 0.29 eV (31%) too low and the 3 recombinations 0.28 eV (22%) too high. In rev-vdW-DF2, 29 differences between them of over 0.2 eV (0.87 on average) were 58% off, and 86% had the right sign. So rev-vdW-DF2 missed our pass mark (0.2 eV and 25%, with differences under 50% off and 85% right in sign). RPBE met it. Trends between faces are barely tested. No measured case had a halogen, a precursor or a large ligand, or was on Mo or a silicide. In all 26 whole reactions that were checked against tabulated enthalpies (of metal halides, carbonyls and RuO₄), all four methods put the way from the gaseous precursor to the film too far uphill, by a mean 1.6 to 1.9 eV a molecule (47% to 57% of the mean size). Their spread doesn't show this error, and how it's shared among the steps is unknown."], "members": [{"member": "Al₃Sc(111)", "rev-vdW-DF2": 0.05, "r²SCAN+rVV10": 0.07, "optB88-vdW": 0.06, "RPBE": 0.08}, {"member": "Al₃Ta(110)", "rev-vdW-DF2": 0.36, "r²SCAN+rVV10": 0.41, "optB88-vdW": 0.39, "RPBE": 0.25}, {"member": "Al₃Ti(110)", "rev-vdW-DF2": 0.12, "r²SCAN+rVV10": 0.12, "optB88-vdW": 0.14, "RPBE": 0.07}, {"member": "D0₂₃-ZrAl₃(110)", "rev-vdW-DF2": 0.03, "r²SCAN+rVV10": 0.05, "optB88-vdW": 0.04, "RPBE": 0.01}, {"member": "γ-TiAl(110)", "rev-vdW-DF2": 0.11, "r²SCAN+rVV10": 0.14, "optB88-vdW": 0.13, "RPBE": 0.09}], "agreement": {"margin": 0.05, "all methods but RPBE": {"on_each_member's_sign": {"agree": 3, "disagree": 0, "too_close_to_tell": 2}, "on_each_pair's_order": {"agree": 7, "disagree": 0, "too_close_to_tell": 3}}, "all methods": {"on_each_member's_sign": {"agree": 3, "disagree": 0, "too_close_to_tell": 2}, "on_each_pair's_order": {"agree": 6, "disagree": 0, "too_close_to_tell": 4}}, "r²SCAN+rVV10 against rev-vdW-DF2": {"on_each_member's_sign": {"agree": 3, "disagree": 0, "too_close_to_tell": 2}, "on_each_pair's_order": {"agree": 7, "disagree": 0, "too_close_to_tell": 3}, "mean_difference": 0.024, "mean_absolute_difference_as_percent_of_the_mean_size": 17.9, "mean_absolute_difference_in_changes_between_members_as_percent_of_their_mean_size": 15.1}, "optB88-vdW against rev-vdW-DF2": {"on_each_member's_sign": {"agree": 3, "disagree": 0, "too_close_to_tell": 2}, "on_each_pair's_order": {"agree": 8, "disagree": 0, "too_close_to_tell": 2}, "mean_difference": 0.018, "mean_absolute_difference_as_percent_of_the_mean_size": 13.4, "mean_absolute_difference_in_changes_between_members_as_percent_of_their_mean_size": 6.8}, "RPBE against rev-vdW-DF2": {"on_each_member's_sign": {"agree": 3, "disagree": 0, "too_close_to_tell": 2}, "on_each_pair's_order": {"agree": 6, "disagree": 0, "too_close_to_tell": 4}, "mean_difference": -0.034, "mean_absolute_difference_as_percent_of_the_mean_size": 34.3, "mean_absolute_difference_in_changes_between_members_as_percent_of_their_mean_size": 42.5}}}]}